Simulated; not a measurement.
{"title": "On bare rutile SnO₂(110), NbCl₅ hands one Cl to one Sn atom, while the rest of it bonds to an O atom", "sort": "barrier of a ligand's transfer to an oxide", "process": "A model of a step in thermal atomic layer etching. Materials and reagents are varied systematically, so this pair needn't be a known or workable etch.", "equation": "O* + NbCl₅ → O–NbCl₄* + Cl*", "notation": "A star marks what is bound to the surface. Each gas is the one written molecule, though some would condense or form dimers, as those of Al and Ga do strongly.", "surface": "bare rutile SnO₂(110). The reacting atom is one of the top Sn atoms, chosen for its low coordination. It starts with 5 O as neighbours. Only paths that hand the ligand to that atom were searched.", "series": [{"series": "On oxides, NbCl₅ hands one Cl to a metal atom, while the rest of it bonds to an O atom", "what_changes": "the surface", "here": "bare rutile SnO₂(110)"}, {"series": "On the (110) face of a rutile dioxide, NbCl₅ hands one Cl to a metal atom, while the rest of it bonds to an O atom", "what_changes": "the compound", "here": "SnO₂"}, {"series": "On bare rutile SnO₂(110), a reagent hands one Cl to one Sn atom, while the rest of it bonds to an O atom", "what_changes": "the reagent", "here": "NbCl₅"}], "method": {"slab": "The slab was cut from the bulk crystal, with 4 trilayers, of which the lowest 2 are held. Its back is bare and relaxed. For this record DFT relaxed all but the 72 held atoms of the slab's 144 (Sn₄₈O₉₆), in a periodic cell of 11.71 by 11.71 Å at 70° (1.29 nm²) that is 30 Å high.", "dft": "Plane-wave PAW DFT, with a cutoff of 540 eV (around which the plane waves fade out), the Γ point alone, Gaussian smearing of 0.02 eV and a dipole correction. Each gas is one molecule in a box, at the same cutoff. Structures were converged on r²SCAN+rVV10's own forces, to 0.03 eV/Å unless a doubt says otherwise, by our optimiser, in which a learned potential only chooses the next point. Each energy is then a single point with a search for lower electronic states, magnetic ones included. The values in HSE06-D3(BJ), rev-vdW-DF2, RPBE and ωB97M-V are such single points on r²SCAN+rVV10's structures, and not those methods' own minima or saddles. RPBE has no dispersion term, so can put a state that dispersion binds, as it does a large adsorbed molecule, far too high.", "search": "Paths were searched with the potential PET-MAD (PET-MAD-S 1.6, learned from r²SCAN without spin), with D3(BJ) added. From 40 choices of reacting atoms it relaxed 198 poses with the bonds half made, tried to climb from 22 of them to saddles, and drove the bonds from 20 other starts, and found 4 paths, repeats included. The choices were of these sorts: Nb goes to a bridging O that isn't bonded to that Sn atom; Nb goes to a bridging O of the same Sn atom. One of the lowest paths was then tried in DFT. A lower path, or another reaction altogether, may exist. Any barrier between the gas and the path's start wasn't searched for in DFT.", "zero_point_terms": "They are harmonic, from the vibrations of 15 atoms at and around the reacting bonds, with all the others held."}, "known_errors": ["This sort of step hasn't been checked against measurements on surfaces.", "A search with twice the effort and another seed led DFT to a highest saddle or a product over 0.1 eV lower in 8 of 28 repeated cases (by up to 1.19 eV), and to another sort of outcome in 3. On bare oxides alone, it found a lower one in 4 of 7. A finer k-mesh changed 14 cases' energies by 0.003 eV on average (0.4% of their mean size), and by at most 0.01.", "Molecules and crystals passed our check of the changes between like cases, against measured or tabulated enthalpies, which include the vibrations that these energies lack. r²SCAN+rVV10's mean errors, with their shares of the enthalpies' mean size, were 0.17 eV (5%) for 19 sublimations of halides, 0.10 eV (9%) for 13 gaseous dimers and adducts, 0.31 eV (33%) for 9 gas reactions that each exchange two to four F for Cl (half of it from InF₃ alone) and 0.33 eV (35%) for 4 reactions that form gaseous acetylacetonates. In the first two groups its values mostly lie above the enthalpies. On r²SCAN+rVV10's structures the four shares were 4, 8, 50 and 52% in HSE06-D3(BJ); 11, 10, 39 and 46% in rev-vdW-DF2; 43, 42, 41 and 53% in RPBE; 4, 5, 35 and 24% in ωB97M-V.", "Energies are electronic ones, extrapolated to no smearing, with no zero-point, thermal or entropy terms and no spin–orbit coupling. They hold for this slab and coverage, and the slab's size wasn't varied for this case.", "Products in which the halogen has also taken the site of one of the surface's O weren't sought, so the series leave out the few that turned up. "], "doubts": ["Binding on this face changes with the number of layers. On the bare slab, split water is bound about 0.1 eV (6%) more weakly than with five or six."], "reacting_bonds": {"site_and_mechanism": "Nb goes to a bridging O that isn't bonded to that Sn atom", "bonds_to_form": ["Cl146–Sn116", "Nb145–O139"], "bonds_to_break": ["Nb145–Cl146"]}, "outcome": "No barrier was found along this path. DFT followed it downhill to the reacted state. It starts 0.51 eV below the reactants apart, with the gas's nearest atom 3.5 Å from one of the surface's.", "values": [{"quantity": "barrier from the path's start to its end", "definition": "No saddle was found, in r²SCAN+rVV10. The other methods didn't test that.", "eV": {"r²SCAN+rVV10": 0.0}}, {"quantity": "reaction energy", "definition": "The energy of the path's end less that of the reactants apart. It's negative where the step releases energy. The product is the minimum in which this path ends, and may not be the lowest.", "eV": {"r²SCAN+rVV10": -3.03, "HSE06-D3(BJ)": -3.3, "rev-vdW-DF2": -2.52, "RPBE": -1.07, "ωB97M-V": -3.32}, "agreement": "The slab's 4 methods with dispersion agree on the sign, and span 0.80 eV, or 26% of r²SCAN+rVV10's value. RPBE, without dispersion, has the same sign as r²SCAN+rVV10.", "zero_point_term_to_add_eV": {"r²SCAN+rVV10": 0.03}}, {"quantity": "reaction energy to the lowest product found", "definition": "The same equation's energy, to a product that DFT relaxed from a given start, which one of this case's own DFT runs had met and passed over. No path to that product is given. This case's series take this value. Its route or site: Nb goes to a bridging O that isn't bonded to that Sn atom. In it Sn116 is bonded to O128, O127, O134, O133, O104 and Cl146; O140 is bonded to Nb145, Sn121 and Sn122; Nb145 is bonded to O140, O139, Cl148, Cl150, Cl147, Cl149 and O130; Cl146 is bonded to Sn116. r²SCAN+rVV10 chose that product, and in RPBE the path's own is lower.", "eV": {"r²SCAN+rVV10": -3.57, "HSE06-D3(BJ)": -3.82, "rev-vdW-DF2": -2.89, "RPBE": -0.93, "ωB97M-V": -3.86}, "agreement": "The slab's 4 methods with dispersion agree on the sign, and span 0.97 eV, or 27% of r²SCAN+rVV10's value. RPBE, without dispersion, has the same sign as r²SCAN+rVV10."}], "states": {"about": "All of these are r²SCAN+rVV10's, unless a key names another method. An atom's number is its place in the cell, and a bonded neighbour is any atom within about 1.3 times the sum of the covalent radii, which at a saddle can be a mere contact. Energies count from the surface before the step, with any arriving gas far away. A slab's gap and edges are those of the whole thin slab at its k-points, surface states and underside included, so they aren't the material's own. Where a molecule has no bound empty level, its LUMO is a state of its box. The dipole is the whole cell's, and is positive where its positive end is on top.", "in_order": [{"state": "the surface before the step", "is": "a minimum", "bonded_neighbours_Å": {"Sn116": "O104 1.98, O127 2.05, O128 2.05, O134 2.05, O133 2.05", "O139": "Sn126 1.98, Sn121 1.98"}, "bader_charges_e": {"Sn116": 2.53, "O139": -1.22}, "gap_eV": {"r²SCAN+rVV10": 1.44, "HSE06-D3(BJ)": 2.43}, "band_edges_from_the_vacuum_eV": {"r²SCAN+rVV10": {"highest_filled": -7.84, "lowest_empty": -6.4}, "HSE06-D3(BJ)": {"highest_filled": -8.65, "lowest_empty": -6.22}}, "dipole_e_Å": -0.02}, {"state": "the arriving gas", "is": "a molecule of NbCl₅", "lengths_Å": {"Nb145–Cl146": 2.32}, "bonded_neighbours_Å": {"Nb145": "Cl149 2.27, Cl148 2.27, Cl150 2.27, Cl147 2.32, Cl146 2.32", "Cl146": "Nb145 2.32"}, "bader_charges_e": {"Nb145": 2.41, "Cl146": -0.51}, "homo_lumo_gap_eV": {"r²SCAN+rVV10": 3.18, "HSE06-D3(BJ)": 4.05}}, {"state": "the path's start", "is": "no minimum, but the point from which DFT's free relaxation began, as the potential's search placed it", "energy_eV": -0.51, "lengths_Å": {"Cl146–Sn116": 4.04, "Nb145–O139": 4.04, "Nb145–Cl146": 2.35}}, {"state": "the path's end", "is": "a minimum", "energy_eV": -3.03, "lengths_Å": {"Cl146–Sn116": 2.36, "Nb145–O139": 1.85, "Nb145–Cl146": 4.61}, "bonded_neighbours_Å": {"Sn116": "O127 2.07, O134 2.09, O128 2.10, O133 2.10, O104 2.11, Cl146 2.36", "O139": "Nb145 1.85, Sn126 2.20, Sn121 2.26", "Nb145": "O139 1.85, Cl149 2.23, Cl147 2.27, Cl150 2.30, Cl148 2.56", "Cl146": "Sn116 2.36"}, "bader_charges_e": {"Sn116": 2.52, "O139": -1.18, "Nb145": 2.51, "Cl146": -0.59, "sum over the atoms from the gas": -0.02}, "gap_eV": {"r²SCAN+rVV10": 1.32, "HSE06-D3(BJ)": 2.23}, "dipole_e_Å": 0.29, "other_bonds_since_the_reactants": "Sn115–Cl148 formed"}]}, "structures": {"about": "Positions in Å of the reacting groups and the atoms that hold them, with the vacuum along +z. The minima and saddles are r²SCAN+rVV10's. The slab is periodic in its plane, so two bonded atoms may be printed a cell apart.", "the path's start": "O104 12.41 4.58 15.34; Sn115 9.79 2.74 17.33; Sn116 12.41 4.57 17.33; Sn121 13.02 0.91 17.72; Sn126 10.40 -0.92 17.73; O127 10.38 4.68 17.61; O128 13.01 6.51 17.61; O133 11.82 2.63 17.58; O134 14.43 4.47 17.60; O139 11.71 0.00 18.90; Nb145 11.55 1.53 22.63; Cl146 12.09 3.25 21.13; Cl147 10.91 -0.18 24.07; Cl148 9.58 1.25 21.50; Cl149 11.69 2.97 24.38; Cl150 13.46 0.44 22.11", "the path's end": "O104 12.42 4.59 15.44; Sn115 9.79 2.73 17.43; Sn116 12.42 4.58 17.55; Sn121 13.09 0.98 17.52; Sn126 10.32 -0.98 17.49; O127 10.35 4.67 17.49; O128 13.04 6.59 17.50; O133 11.83 2.57 17.43; O134 14.50 4.48 17.44; O139 11.57 0.10 18.94; Nb145 11.18 0.30 20.74; Cl146 12.53 4.63 19.91; Cl147 9.30 -0.23 21.88; Cl148 9.84 2.35 20.00; Cl149 12.58 1.66 21.82; Cl150 12.23 -1.67 21.27"}, "run_times": ["search for a molecule's low forms with the learned potential OrbMol-v2 (6 atoms): 24 s on 8 vCPUs (AMD EPYC).", "search for the step's paths with the learned potential PET-MAD and D3(BJ) (150 atoms): 10,365 s on 16 vCPUs (AMD EPYC).", "r²SCAN+rVV10 relaxation, with the learned potential PET-MAD choosing the steps, 8 runs (144 to 150 atoms): 53 to 405 s each on 16 vCPUs (AMD EPYC, AMD EPYC 9755, Intel Xeon).", "r²SCAN+rVV10 single point, with a search for lower electronic states, 10 runs (144 to 150 atoms): 79 to 500 s each on 16 vCPUs (AMD EPYC, AMD EPYC 9755, Intel Xeon, Intel Xeon 6975P-C, Intel Xeon Platinum 8488C).", "r²SCAN+rVV10 relaxation of a molecule in the DFT code, with the learned potential PET-MAD choosing the steps (6 atoms): 31 s on 8 vCPUs (AMD EPYC).", "r²SCAN+rVV10 single point of a molecule in the DFT code, with a search for lower electronic states (6 atoms): 42 s on 8 vCPUs (AMD EPYC).", "r²SCAN+rVV10 search for saddles and their ends in the DFT code, with the learned potential PET-MAD choosing the steps (150 atoms): 631 s on 16 vCPUs (Intel Xeon).", "search for the lowest product with the learned potential PET-MAD and D3(BJ) (150 atoms): 546 s on 16 vCPUs (Intel Xeon).", "rev-vdW-DF2 single point, with a search for lower electronic states, 4 runs (144 to 150 atoms): 56 to 138 s each on 16 vCPUs (AMD EPYC, Intel Xeon, Intel Xeon 6975P-C).", "RPBE single point, with a search for lower electronic states, 4 runs (144 to 150 atoms): 45 to 126 s each on 16 vCPUs (AMD EPYC, Intel Xeon, Intel Xeon 6975P-C).", "HSE06-D3(BJ) single point, with a search for lower electronic states, 3 runs (150 atoms): 17 to 29 s each on one H100.", "ωB97M-V single point, with a search for lower electronic states, 3 runs (150 atoms): 38 to 50 s each on one H100.", "rev-vdW-DF2 single point of a molecule in the DFT code, with a search for lower electronic states (6 atoms): 33 s on 8 vCPUs (AMD EPYC).", "RPBE single point of a molecule in the DFT code, with a search for lower electronic states (6 atoms): 17 s on 8 vCPUs (Intel Xeon).", "HSE06-D3(BJ) single point of a molecule in the DFT code, with a search for lower electronic states (6 atoms): 39 s on 8 vCPUs (AMD EPYC).", "ωB97M-V single point of a molecule in the DFT code, with a search for lower electronic states (6 atoms): 59 s on 8 vCPUs (AMD EPYC).", "HSE06-D3(BJ) single point, with a search for lower electronic states (144 atoms): 645 s on 16 vCPUs (Intel Xeon Platinum 8488C).", "ωB97M-V single point, with a search for lower electronic states (144 atoms): 1,552 s on 16 vCPUs (Intel Xeon Platinum 8488C).", "r²SCAN+rVV10 force constants by finite differences in the DFT code, 2 runs (144 to 150 atoms): 1,024 to 1,407 s each on 16 vCPUs (Intel Xeon).", "r²SCAN+rVV10 force constants by finite differences in the DFT code (6 atoms): 117 s on 8 vCPUs (AMD EPYC)."]}